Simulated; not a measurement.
{"formula": "Ca2LaAg6", "space_group": "P6/mmm", "property": "plasma frequency and Fermi velocity", "method": {"name": "r²SCAN", "program": "The DFT code and BoltzTraP2 26.3.1", "known_error": "In our tests on 28 metals, its plasma frequencies missed the measured ones by 13% in the median and were mostly too high, most of all in the magnets Fe and FeSn, at 1.7 and 2.6 times the measured."}, "notes": ["BoltzTraP2 interpolated the bands from 3600 irreducible k-points. The sums over the Fermi surface are at 300 K, without spin–orbit coupling. The plasma frequency is Drude's, unscreened. All electrons are taken to have one mean free path λ, which isn't calculated. Correlations that make electrons heavier are left out."], "structure": {"cell": {"a": 8.226, "c": 3.669}, "sites": [["Ca", "2c", "1/3", "2/3", 0], ["La", "1a", 0, 0, 0], ["Ag", "6k", 0.3351, 0, 0.5]], "relaxed_in": "r²SCAN", "starting_structure": "a calculated one from the Alexandria database"}, "values": {"plasma_frequency_eV": 4.09, "rms_fermi_velocity_1e5_m_per_s": 5.37, "resistivity_times_mean_free_path_1e-16_ohm_m2": 17.2, "lowest_plasma_frequency_eV": 3.91, "highest_plasma_frequency_eV": 4.18, "resistivity_times_mean_free_path_along_best_axis_1e-16_ohm_m2": 16.5, "resistivity_times_mean_free_path_along_worst_axis_1e-16_ohm_m2": 18.6}, "ground_state": {"method": "r²SCAN", "program": "dft", "energy_above_hull_meV_per_atom": 29, "magnetic_order": "none"}, "notes_on_the_results": {"notes": ["The plasma frequency is 4.18 eV in the ab plane and 3.91 along c, with a root mean square of 4.09. On their own k-mesh, these sums have 0.53 states per eV and atom at the Fermi level.", "The resistivity times λ is 16.5 × 10⁻¹⁶ Ω m² in the ab plane and 18.6 along c, with a harmonic mean of 17.2."]}, "run_times": {"this_property": ["r²SCAN single point with band energies (9 atoms, 275 k-points, bands at 49 k-points): 16 s on 4 vCPUs (AMD EPYC).", "r²SCAN single point with band energies, 14 runs (9 atoms, 275 k-points): from 11 s (bands at 100 k-points) to 25 s (bands at 900 k-points) on 16 vCPUs (AMD EPYC), summing to 4.2 min.", "BoltzTraP2, band interpolation and Boltzmann transport, 5 runs (9 atoms): from 9 s (6 bands, 49 irreducible k-points) to 29 s (7 bands, 1,352 irreducible k-points) on 4 vCPUs (AMD EPYC), summing to 70 s.", "BoltzTraP2, band interpolation and Boltzmann transport (9 atoms, 7 bands, 3,600 irreducible k-points): 89 s on 32 vCPUs (AMD EPYC).", "Together these used 2.0 vCPU-hours."]}}